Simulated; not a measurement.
{"formula": "Ba2SnO4", "space_group": "I4/mmm", "property": "point defect", "of": {"defect": "interstitial H"}, "method": {"name": "r²SCAN supercell at one k-point, searched from several starting structures in PBEsol, relaxed in VASP, given its energies by single points in our DFT code, corrected for its size, and set against HSE06's band edges", "program": "VASP 6.6.1 for the supercells' structures, with our DFT code for their energies, our DFT code for the band edges and the permittivity, and pydefect 0.10.1 for the correction", "known_error": "Hydrogen's levels were 0.07 eV from measured ones on average in eight semiconductors, though in wide gaps it came out deep where a shallow state is also seen; formation energies were 0.5 eV off for Schottky and Frenkel pairs, nearly all in halides, and a like calculation of neutral oxygen vacancies was 0.8 eV off. All those tests but the oxygen vacancies' had VASP's energies for the supercells, and not our DFT code's. The cells weren't relaxed again in our DFT code, which would usually change the energies only slightly."}, "notes": ["Charges from +1 to −1 were calculated, in a supercell of 63 atoms whose images lie 11.1 Å apart. There, at one k-point, VASP relaxed twelve defect structures with PBEsol, and then, with r²SCAN, the best at each charge that the defect held. A relaxation stops, often at its first step in the second functional, once it is predicted to gain under 4 meV more in the first or 8 meV in the second, and that gain is counted. One that runs out of steps may have up to 50 meV left. The size correction (after Kumagai and Oba) uses a static permittivity of 12.9 to 19.6 by axis.", "Only a few of its possible places were calculated, so a lower one may have been missed. Only the nearest neighbours are listed, so longer bonds may be left out. HSE06 often makes so wide a gap too narrow, by a few tenths of an eV or, in the widest, by over 2 eV, so levels may lie further from one edge or both than is given, and one just inside the true gap may be missed. The edges' error also passes into the formation energies of charged states, and of those with a shallow or localised carrier.", "The remaining notes are on the crystal's structure and ground state.", "The gap in r²SCAN is typically 20 to 30% too narrow, by our tests."], "caution": "Some of these results are doubtful; see the notes after them.", "structure": {"cell": {"a": 4.159, "c": 13.311}, "sites": [["Ba", "4e", 0, 0, 0.3538], ["Sn", "2a", 0, 0, 0], ["O", "4c", 0, 0.5, 0], ["O", "4e", 0, 0, 0.1552]], "relaxed_in": "r²SCAN", "starting_structure": "a measured one from the Crystallography Open Database"}, "values": {"host_band_gap_eV": 4.37, "stable_charges": [1, -1], "transition_levels": [{"charges": "+1/-1", "above_valence_band_eV": 3.44, "below_conduction_band_eV": 0.93}], "formation_energy_with_fermi_level_at_valence_band_top_eV": {"+1": -1.67, "-1": 5.21}, "formation_energy_with_fermi_level_in_mid_gap_eV": 0.52, "growth_for_these_energies": {"favours_the_defect": "most", "chemical_potentials_from_elements_at_0_K_eV": {"H": -0.71}, "in_equilibrium_with": ["H₂ gas at 1000 K and 1 bar"]}}, "ground_state": {"method": "r²SCAN", "program": "our DFT code", "energy_above_hull_meV_per_atom": 0, "magnetic_order": "none"}, "notes_on_the_results": {"notes": ["Aligned by the mean electrostatic potential, HSE06's valence-band top lies 0.77 eV below r²SCAN's, and its conduction-band bottom 0.16 eV above r²SCAN's, whose gap is 3.44 eV with the supercell's settings. These values leave out spin–orbit coupling, which hardly changes the ground state's gap. Unless it is said below, a deep level stays put while those edges move, so its depth changes by that edge's shift.", "The formation energies and levels are from single points in our DFT code with r²SCAN, at the same k-point, on the structures that VASP relaxed: the perfect cell's and the defect's at charges of +1, 0 and −1, and also as the trapped electron distorts it. The elements' energies are our DFT code's too, as the chemical potentials are. The structures, the spins and the orbitals that decide which states count are VASP's. So are r²SCAN's own gap and band edges above.", "The level (+1/−1) takes more than one electron at once (negative U), and there the charge 0 lies 0.52 eV higher.", "At a charge of +1, it has 1 O at 0.97 Å. At a charge of −1, it has 4 Ba at 2.43 Å and 4 O at 2.66 Å.", "These further numbers aren't settled. The distortion that traps the electron costs 2.35 eV, so that its light would peak at 1.61 eV.", "With the Fermi level at the valence-band top, the formation energy is 2.30 eV at a charge of 0. By these runs that charge is never stable.", "H₂ is taken as no richer than at 1000 K and 1 bar, and all else is at 0 K. Steam and hydrogen's other gaseous compounds are counted only as solids at 0 K, so in a crystal that hydrogen reduces easily the true formation energy is higher. With the Fermi level less than 1.67 eV above the valence-band top its energy is below zero, so it would form until it had pushed the Fermi level back."]}, "run_times": {"this_property": ["Our DFT code, r²SCAN single point, 6 runs: from 4 s (7 atoms, 72 k-points) to 1.9 min (64 atoms, 1 k-point, spin-polarised) on 4 vCPUs (Intel Xeon), summing to 5.2 min.", "Our DFT code, HSE06 single point with band energies (7 atoms, 75 k-points, bands at 4 k-points): 42 s on 16 vCPUs (Intel Xeon).", "Our DFT code, r²SCAN single point with band energies, 2 runs (7 atoms, 147 k-points): 4 s (bands at 4 k-points) and 10 s (bands at 19 k-points) on 4 vCPUs (Intel Xeon).", "Our DFT code, r²SCAN DFPT Γ-point phonons, permittivity and Born charges with their ground state (7 atoms, 72 k-points, 72-point k-mesh for the field's response in a reduced basis): 4.4 min on 4 vCPUs (Intel Xeon).", "pydefect, finite-size charge corrections, 19 runs: 2 to 3 s each on 4 vCPUs (AMD EPYC), summing to 48 s.", "Its runs, timed or not, include those on the perfect crystal, and any on an element, but not those behind its hull of competing phases."]}}